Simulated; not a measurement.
{"formula": "RbPd2Se3", "space_group": "R-3m", "property": "spin–orbit splittings at the band edges", "method": {"name": "r²SCAN with spin–orbit coupling", "program": "dft", "known_error": "In our tests on 11 semiconductors with no atom heavier than tellurium, r²SCAN's split-off energies were typically 5% under the measured ones (in Carrier and Wei, arXiv:cond-mat/0403409), while its gaps are usually too narrow, and its spin splittings have had only one test against measurement (Sakano et al., arXiv:1205.3005)."}, "notes": ["The bands, and so the gap, were made self-consistent with spin–orbit coupling, with no atom moved.", "The crystal has an inversion, which with time reversal keeps every level twofold, so no band's spins are split.", "Coordinates of k are in the reciprocal axes of the conventional cell."], "caution": "The crystal's structure or ground state is in some doubt; see the notes after the results.", "values": {"r²SCAN_gap_without_the_coupling_eV": 0.84, "r²SCAN_gap_with_the_coupling_eV": 0.72, "valence_top_at": "zone-boundary point k = (0, 0.5, 1)", "conduction_bottom_at": "zone-boundary point k = (0, 0.5, 1)", "valence_spin_splitting_meV": 0, "valence_spin_splitting_coefficient_α_eV_Å": 0, "conduction_spin_splitting_meV": 0, "conduction_spin_splitting_coefficient_α_eV_Å": 0}, "structure": {"cell": {"a": 7.301, "c": 20.203}, "sites": [["Rb", "6c", 0, 0, 0.2001], ["Pd", "3a", 0, 0, 0], ["Pd", "9e", 0.5, 0, 0], ["Se", "18h", 0.1628, 0.8372, 0.6024]], "relaxed_in": "r²SCAN+rVV10", "starting_structure": "a calculated one from the Open Quantum Materials Database"}, "ground_state": {"method": "r²SCAN+rVV10", "program": "dft", "energy_above_hull_meV_per_atom": 0, "magnetic_order": "none"}, "notes_on_the_results": {"notes": ["Without the coupling, neither edge is a threefold level that lies clear of the other bands, so no split-off energy is given.", "The remaining notes are on the crystal's structure and ground state.", "At its size, the gap in r²SCAN+rVV10 is typically 20 to 40% too narrow, by our tests, and can be under half the real one."]}, "run_times": {"this_property": ["r²SCAN single point, 2 runs (12 atoms): 9 s (50 k-points) and 19 s (5×5×5 k-mesh) on 4 vCPUs (Intel Xeon).", "r²SCAN single point with band energies, 2 runs (12 atoms, 50 k-points): 14 s (bands at 13 k-points) and 22 s (bands at 30 k-points) on 4 vCPUs (Intel Xeon).", "r²SCAN+SOC single point with band energies (12 atoms, 50 k-points, with a search for the band edges over many further k-points): 11 s on 16 vCPUs (AMD EPYC).", "Together these used 7.2 vCPU-minutes."]}}